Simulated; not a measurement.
{"formula": "Rb2TeSe2", "space_group": "Cmc2_1", "property": "surface energy and band edges", "of": {"face": "(1 1 1)", "terminations": ["RbSe, with Rb at 0.61 Å beneath it as cut", "Rb, with Se at 0.77 Å beneath it as cut"]}, "method": {"name": "r²SCAN+rVV10 on a slab", "program": "dft"}, "notes": ["The cut breaks 11.6 Rb–Se (3.48 to 3.54 Å) and 2.9 Rb–Te (3.76 to 4.05 Å) bonds per nm², for the two new faces together.", "The slab's two sides differ, so its energy and stress are their means, and any pair of numbers is in the order of the terminations.", "The slab is bare and stoichiometric. A learned potential (PET-OMat) chose its cut.", "The values leave out spin–orbit coupling.", "The remaining notes are on the crystal's structure and ground state.", "Without spin–orbit coupling, a narrow gap in r²SCAN+rVV10 of a compound of Sb, Te, Hg or Tl can be too wide as well as too narrow."], "caution": "Some of these results are doubtful; see the notes after them.", "values": {"mean_surface_energy_J_per_m2": null, "ionisation_energy_eV": null, "electron_affinity_eV": null}, "structure": {"cell": {"a": 7.917, "b": 10.927, "c": 7.972}, "sites": [["Rb", "4a", 0, 0.0767, 0], ["Rb", "4a", 0, 0.3996, 0.2], ["Te", "4a", 0, 0.279, 0.6419], ["Se", "8b", 0.2544, 0.1609, 0.3386]], "relaxed_in": "r²SCAN+rVV10", "starting_structure": "a calculated one from the Materials Cloud three-dimensional crystals database, as copied in the data set Massive Atomic Diversity", "slab": {"atoms": 50, "thickness_A": 25.0, "surface_cell": {"a": 6.75, "b": 10.44, "gamma": 78.4}}}, "ground_state": {"method": "r²SCAN+rVV10", "program": "dft", "energy_above_hull_meV_per_atom": 0, "magnetic_order": "none"}, "notes_on_the_results": {"notes": ["As cut, the slab has an electric field inside, from a polar cut or from charge that passes between its sides, and it wasn't relaxed. Another termination of this face needn't have one. Such a field tilts a slab's levels, and makes its energy depend on its thickness. So its figures are unreliable, and none is given as a value."], "on_the_method": {"known_error": "None applies, since it gives no value."}}, "run_times": {"this_property": ["The learned potential PET-OMat, first guess at the structure, which DFT may not use (10 atoms): 12 s on 4 vCPUs (AMD EPYC).", "The learned potential PET-OMat, screening and relaxations of candidate slabs, 4 runs (at most 128 atoms): from 41 s (1 face) to 5.6 min (13 faces) on 16 vCPUs (AMD EPYC), summing to 8.4 min.", "r²SCAN+rVV10 relaxation in a fixed cell, 2 runs (9 k-points, cell with vacuum, 5 steps): 66 s (20 atoms) and 84 s (30 atoms) on 16 vCPUs (Intel Xeon).", "r²SCAN+rVV10 single point, 6 runs: from 29 s (10 atoms, 36 k-points) to 85 s (20 atoms, 20 k-points) on 4 vCPUs, summing to 5.0 min.", "r²SCAN+rVV10 single point, 6 runs: from 20 s (30 atoms, 9 k-points, cell with vacuum) to 9.7 min (100 atoms, 30 k-points, cell with vacuum) on 16 vCPUs (Intel Xeon), summing to 22 min.", "r²SCAN+rVV10 single point with band energies, 3 runs (bands at 16 k-points, cell with vacuum): from 41 s (30 atoms, 9 k-points) to 85 s (40 atoms, 16 k-points) on 16 vCPUs (AMD EPYC), summing to 3.3 min.", "r²SCAN+rVV10 single point with band energies (10 atoms, 48 k-points, bands at 1 k-point): 15 s on 4 vCPUs (AMD EPYC).", "HSE06 single point with band energies (10 atoms, 48 k-points, bands at 4 k-points): 67 s on 16 vCPUs (Intel Xeon).", "r²SCAN+rVV10 single point (20 atoms, 4 k-points, cell with vacuum): 29 s on 4 vCPUs (AMD EPYC).", "r²SCAN+rVV10 single point, 6 runs (cell with vacuum): from 21 s (30 atoms, 9 k-points) to 41 s (40 atoms, 16 k-points) on 16 vCPUs (AMD EPYC), summing to 3.1 min.", "HSE06 single point, 3 runs (cell with vacuum): from 30 s (20 atoms, 4 k-points) to 2.8 min (30 atoms, 9 k-points) on 16 vCPUs (AMD EPYC), summing to 5.3 min.", "r²SCAN+rVV10 relaxation in a fixed cell, 4 runs (9 k-points, cell with vacuum): from 29 s (30 atoms, 6 steps) to 36 s (40 atoms, 5 steps) on 16 vCPUs (AMD EPYC), summing to 2.2 min.", "r²SCAN+rVV10 single point with band energies (10 atoms, 3×3×3 k-mesh, bands at 1 k-point): 31 s on 4 vCPUs (Intel Xeon).", "Together these used 13 vCPU-hours.", "These runs were for 6 cuts of its faces together."]}}